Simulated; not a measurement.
{"formula": "ZnS", "space_group": "F-43m", "property": "point defect", "of": {"defect": "interstitial H"}, "method": {"name": "HSE06 supercell at one k-point, with the atoms relaxed from where r²SCAN left them after a search in PBEsol, and corrected for its size, with r²SCAN's changes of energy in a larger supercell of 128 atoms", "program": "VASP 6.6.1, with our DFT code for the band gap and the permittivities, and pydefect 0.10.1 for the correction", "known_error": "Hydrogen's levels were 0.09 eV from measured ones on average in eight semiconductors, though in wide gaps it came out deep where a shallow state is also seen; those tests had no larger supercell and no relaxation in the hybrid."}, "notes": ["Charges from +1 to −1 were calculated, in a supercell of 54 atoms whose images lie 11.4 Å apart. There, at one mean-value k-point, away from Γ, VASP relaxed twelve defect structures with PBEsol, and then, with r²SCAN, the best at each charge that the defect held. A relaxation stops, often at its first step in the second functional, once it is predicted to gain under 4 meV more in the first or 8 meV in the second, and that gain is counted. One that runs out of steps may have up to 50 meV left. The size correction (after Kumagai and Oba) uses a static permittivity of 8.5.", "Only the nearest neighbours are listed, so longer bonds may be left out.", "The remaining notes are on the crystal's structure and ground state.", "The gap in r²SCAN is typically 20 to 30% too narrow, by our tests."], "caution": "Some of these results are doubtful; see the notes after them.", "structure": {"cell": {"a": 5.39}, "sites": [["Zn", "4a", 0, 0, 0], ["S", "4c", 0.25, 0.25, 0.25]], "relaxed_in": "r²SCAN", "starting_structure": "a measured one from the Crystallography Open Database"}, "values": {"host_band_gap_eV": 3.37, "stable_charges": [1, -1], "transition_levels": [{"charges": "+1/-1", "above_valence_band_eV": 2.25, "below_conduction_band_eV": 1.12}]}, "ground_state": {"method": "r²SCAN", "program": "our DFT code", "energy_above_hull_meV_per_atom": 0, "magnetic_order": "none"}, "notes_on_the_results": {"notes": ["VASP then relaxed the perfect cell and three of the defect's structures in HSE06, on the same lattice. The perfect cell's atoms hardly moved. The valence-band top is the perfect cell's highest level, moved by r²SCAN's step from its k-point to the true top, and the gap of 3.4 eV is HSE06's by our DFT code.", "With r²SCAN, VASP also relaxed the states that are stable or nearly so in a larger supercell, of 128 atoms whose images lie 15.2 Å apart, and corrected them likewise. That changed their energies by −0.05 eV at +1, −0.01 eV at 0 and −0.05 eV at −1. HSE06 wasn't run in that cell, and its energies at those charges are given the same changes.", "As the Fermi level rises through the gap, the defect's charge goes from +1 to −1. (+1/−1) lies 2.25 eV above the valence-band top and 1.12 eV below the conduction-band bottom. It takes more than one electron at once (negative U), and there the charge 0 lies 0.49 eV higher.", "Counting from the valence-band top, the study from r²SCAN's energies, in the same gap, has (+1/−1) at 2.17 eV.", "At a charge of +1, it has 1 S at 1.34 Å, and one Zn atom has moved 0.7 Å away from it. At a charge of −1, it has 3 Zn at 1.81 to 2.08 Å.", "The defect's own relaxation in HSE06 gained 0.00 eV at +1, 0.02 eV at 0 and 0.00 eV at −1.", "From H₂ gas at 1000 K and 1 bar, whatever else that would form, H⁺ costs 0.40 eV with the Fermi level at the valence-band top.", "The following capture's numbers are only for information, and aren't settled, since one of its two states isn't counted as stable. At a charge of −1 the defect can capture a hole from the valence-band top, which frees 1.76 eV. The atoms then move, by 5.5 amu^½ Å in mass-weighted distance, and give 0.90 eV to phonons, so the emission peaks at 0.86 eV. Of that relaxation, 0.13 eV is the correction for the cell's size, mostly for the ions' polarisation beyond it. The motion and its forces are only those within the cell. By the forces that set off that motion, the phonons' mean energy is 22 meV, and so the Huang–Rhys factor is 42. That makes the band 0.33 eV wide at half its height in the cold, and 0.52 eV at 300 K. The two states' parabolas cross 0.20 eV up, which is the classical barrier to capture without light. Any error in HSE06's gap passes into these energies. This capture is at the level (0/−1), 1.76 eV above the valence-band top and 1.61 eV below the conduction-band bottom. That isn't among the levels above, since the state at a charge of 0 misses being stable by 0.49 eV where it comes nearest. In that state, with one unpaired electron and 56% of the atoms' spin on one H, it has 4 Zn at 2.19 to 2.43 Å and 2 S at 2.61 to 2.67 Å.", "HSE06 often makes so wide a gap too narrow, by a few tenths of an eV or, in the widest, by over 2 eV, so levels may lie further from one edge or both than is given, and one just inside the true gap may be missed."]}, "run_times": {"this_property": ["Our DFT code, r²SCAN single point (2 atoms, 6×6×6 k-mesh): 4 s on 4 vCPUs (AMD EPYC).", "Our DFT code, HSE06 single point (2 atoms, 6×6×6 k-mesh): 4 s on 16 vCPUs (AMD EPYC).", "Our DFT code, r²SCAN single point with band energies (2 atoms, 432 k-points, bands at 4 k-points): 3 s on 4 vCPUs (AMD EPYC).", "Our DFT code, r²SCAN DFPT Γ-point phonons, permittivity and Born charges with their ground state (2 atoms, 7×7×7 k-mesh, 7×7×7 k-mesh for the density and further k-points of its own for the field's response): 7 s on 4 vCPUs (AMD EPYC).", "pydefect, finite-size charge corrections, 17 runs: 2 to 3 s each on 4 vCPUs, summing to 38 s.", "Its runs, timed or not, include those on the perfect crystal, and the semilocal search for the defect's structures."]}}